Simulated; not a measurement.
{"material": "amorphous W₇₀B₁₇Si₁₃", "nominal_atomic_percent": {"B": 17.0, "Si": 13.0, "W": 70.0}, "how_its_cells_were_made": "The learned potential PET-MAD-S 1.6 cooled 6 melts of about 100 atoms (starting temperature 4500 K) at 120 K/ps, with its pressure corrected to DFT's, to 45% of their starting temperature, and then to 300 K in a few ps. VASP, in r²SCAN at one k-point, without spin, then relaxed each glass's atoms and volume at 0 K. So fast a quench leaves more disorder than a real glass has, and the composition may really crystallise or unmix.", "cell": "Number 4 of 6. One cell's values scatter about the glass's.", "atoms_in_the_cell": {"B": 18, "Si": 13, "W": 72}, "structure": {"method": "A learned potential's quench, relaxed in r²SCAN by VASP.", "cubic_cell_side_angstrom": 11.327, "positions_angstrom": {"B": [[7.55, 11.32, 3.47], [4.82, 1.81, 4.55], [10.6, 6.72, 2.93], [4.38, 11.32, 8.48], [1.27, 3.11, 7.67], [2.48, 8.58, 5.94], [4.61, 1.18, 1.6], [3.9, 0.49, 10.18], [7.37, 4.41, 3.67], [0.17, 6.26, 10.09], [8.3, 5.82, 9.32], [11.15, 8.42, 2.37], [10.47, 3.91, 4.32], [6.71, 1.14, 7.84], [7.64, 1.82, 0.82], [7.34, 4.73, 5.45], [1.7, 3.3, 9.45], [9.49, 7.56, 6.46]], "Si": [[1.0, 10.58, 8.14], [8.09, 6.86, 11.12], [4.66, 8.33, 10.63], [0.47, 2.02, 1.49], [3.36, 4.81, 1.18], [8.4, 11.32, 11.25], [2.93, 9.81, 3.26], [10.56, 5.82, 6.86], [1.61, 3.8, 3.1], [8.94, 3.94, 8.42], [2.31, 7.85, 8.28], [4.23, 4.09, 7.48], [5.66, 10.26, 5.91]], "W": [[9.34, 11.12, 4.92], [10.71, 3.52, 6.46], [6.83, 3.32, 7.18], [3.86, 2.84, 2.88], [4.08, 10.44, 0.71], [3.22, 10.55, 6.67], [5.66, 3.03, 0.38], [4.54, 1.56, 6.69], [9.64, 4.85, 10.75], [5.98, 10.6, 9.91], [4.88, 11.23, 3.59], [10.54, 4.41, 2.2], [2.47, 1.43, 8.52], [8.91, 9.18, 10.19], [5.1, 2.12, 9.21], [5.53, 6.19, 6.64], [9.24, 1.11, 2.39], [6.51, 2.16, 2.9], [5.43, 3.79, 4.97], [0.49, 7.81, 6.64], [8.03, 3.92, 1.31], [8.28, 6.58, 2.28], [6.88, 0.99, 5.46], [7.61, 10.36, 7.85], [0.02, 1.84, 4.06], [0.21, 10.57, 3.09], [8.08, 5.9, 7.14], [4.21, 7.68, 2.05], [6.45, 6.53, 4.25], [4.93, 8.86, 7.86], [2.99, 9.89, 9.56], [0.85, 10.17, 5.48], [1.76, 9.03, 1.08], [4.41, 8.3, 4.88], [1.4, 6.25, 2.02], [9.89, 7.21, 8.82], [8.92, 9.65, 2.12], [0.63, 5.53, 4.74], [2.31, 3.47, 5.73], [0.28, 1.15, 6.67], [10.56, 7.31, 0.53], [8.65, 2.83, 4.58], [5.42, 6.08, 0.11], [8.94, 1.46, 7.25], [2.35, 0.63, 2.12], [3.59, 4.27, 10.01], [6.46, 4.67, 9.41], [7.44, 8.38, 6.19], [7.68, 2.12, 9.83], [10.96, 2.76, 9.14], [9.19, 5.71, 4.6], [2.99, 2.24, 0.16], [5.62, 4.92, 2.38], [4.22, 6.46, 8.86], [10.15, 0.17, 9.36], [1.27, 5.3, 8.32], [9.9, 2.09, 0.05], [1.33, 0.34, 10.61], [2.35, 6.83, 10.87], [1.53, 7.96, 3.96], [6.85, 9.11, 3.62], [0.5, 8.74, 9.79], [2.92, 6.38, 6.29], [6.54, 11.22, 1.49], [9.96, 8.45, 4.42], [6.83, 7.65, 9.1], [0.92, 4.39, 11.27], [2.53, 1.01, 4.78], [9.98, 9.72, 7.25], [3.45, 5.63, 3.82], [10.8, 10.49, 0.6], [6.63, 8.73, 0.76]]}}, "density": {"method": "The volume that VASP's r²SCAN gave after the learned potential's quench.", "known_error": "Against 31 measured amorphous metals it was 3% high on average, and its root-mean-square error in a change was 9%.", "g_per_cm3": 15.8}, "resistivity": {"method": "Calculated by the Kubo–Greenwood formula, in r²SCAN without spin, by our plane-wave PAW DFT code, at 500 eV on a shifted 3×3×3 mesh. The formula's delta function is broadened to a half-width of 0.1 eV at 1/e of its height. The conductivity is averaged over the axes. The structure is VASP's relaxed one, with no thermal motion, so the temperature enters only by the Fermi function. Spin–orbit coupling, localisation beyond the cell, and a real sample's impurities, voids and surfaces are left out.", "known_error": "It narrowly missed our bar on 93 measured amorphous metals with under 40% of Mn, Fe and Co. It was about 10% low on average, and the root-mean-square error of the logarithm was 26% (32% among films), against 53% for one constant. By a split made afterwards, the 71 that are based on transition metals give 21% against 28%, with 83% of clearly different pairs in the right order, where our bar is 85%. All ten that measure over 300 µΩ cm came out at 0.4 to 0.7 of that. Only one of the 93 held nitrogen, and none was a boride or phosphide of an early transition metal.", "at_300_k_microohm_cm": 159.0, "at_other_broadenings_microohm_cm": {"0.05 eV": 160.0, "0.2 eV": 157.0, "0.4 eV": 153.0}, "notes_on_the_results": {"cautions": ["Among the checked alloys that were calculated at 100 to 200 µΩ cm, one constant did as well as this method (22%), so a small difference from another such alloy may not be real."]}}, "density_of_states": {"method": "Our sums over the same levels, in r²SCAN without spin, by our plane-wave PAW DFT code, each broadened by exp(−x²/s²) with s = 0.15 eV, and counting both spins.", "known_error": "It wasn't checked against measurements. A measured Sommerfeld coefficient is larger than the bare one, by the electrons' coupling to vibrations and spins.", "at_the_fermi_level_per_ev_and_atom": 0.51}, "run_times": ["r²SCAN ground state and Kubo–Greenwood sums in our DFT code (103 atoms): 179 s on 16 vCPUs (AMD EPYC)."]}